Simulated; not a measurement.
{"material": "GaN with Gd on 33.3% of the cation sites, as a (0001) film at +1% biaxial strain", "wanted": "its permittivity, stiffness and piezoelectric constants", "series": ["GaN with 16 X on cation sites, in a cell of 48 formula units, as a film at +1% strain: the element X changes", "GaN with n Gd on cation sites, in a cell of 48 formula units, as a film at +1% strain: the number n changes", "GaN with 16 Gd on cation sites, in a cell of 48 formula units, as a film: the strain changes"], "method": "Plane-wave PAW DFT in our DFT code, at 0 K, in a neutral periodic cell of 48 formula units, Ga32Gd16N48, with a smooth cutoff centred at 570 eV (510 in HSE06). Structures were searched with the learned potential PET-MAD, and relaxed on the forces of r²SCAN+rVV10. The cations are in one fixed quasi-random arrangement. The film is a bulk cell with no surfaces, whose plane is held at this strain from the same composition's stress-free wurtzite phase (positive is tensile). Its height is free. The 4f shell of Gd is held in the core. Values in r²SCAN, PBEsol and LDA are each relaxed again in that functional, on its own lattice. Gaps are between the last filled and the first empty level on four k-points that include Γ, after a search for lower electronic states, and HSE06's are on the r²SCAN+rVV10 structures. Optical permittivities and Born charges are by perturbation theory, on k-points that our DFT code refines. The ions' harmonic response, the stiffness and the Berry phases are by finite differences on a shifted 2×2×2 k-mesh.", "definitions": "Permittivities are relative and at fixed strain, stiffnesses are at fixed field, and piezoelectric constants are the proper ones. All are those of one domain, with no part from moving walls, hopping defects or a change of phase. Axis 3 is c, from a cation to the anion that it bonds along c, and the tensors are averaged about it. d33f = e33/C33 and e31f = e31 − e33·C13/C33 are a clamped film's, kt² = e33²/(e33² + ε₀·ε33·C33), and the sound speed is the longitudinal one at open circuit. Stiffnesses are the slopes of the stress in the strained state, and C13 is that of σ3. The effective polar frequency is that at which one vibration with all the Born charges' strength would give the ions' part of the permittivity. The shifts are means along axis 3, for a field or a strain along it, and linearity is tested only there. Coordinations are Hoppe's effective ones.", "known_errors": ["Mean errors of r²SCAN+rVV10 against measurements at room temperature, with marks that were set beforehand: undoped wurtzites' stiffness, 5% on 15 values (mark 10%); undoped wurtzites' piezoelectric constants, 17% on 6 values (mark 20%); undoped wurtzites' static permittivity, 8% on 5 values (mark 15%); d33 in wurtzite alloys other than AlScN, 57% on 4 values (mark 30%), which misses; their gain in d33, 37% on 6 changes with doping (mark 50%); wurtzites' optical permittivity, 12% on 11 values (mark 10%) and 37% on 5 changes with doping (mark 50%), which misses.", "For GaN alone, the sizes were off by these amounts: static permittivity +0 to +1% (2 values); stiffness −2 to +5% (5 values); optical permittivity +1% (1 value).", "Most alloys' measured values are films' or resonators', and laboratories differ by up to about half, so that error may not all be the method's. Strained films, GaN's piezoelectric constants and hosts other than AlN, GaN and ZnO weren't checked against measurements.", "Against denser k-meshes, in three alloys, the semilocal permittivities, stiffnesses and e33 moved by 0.2% at most, and the shears' e by under 2%.", "In 8 polar cells VASP, along our DFT code's patterns of shifts, differed on average by 12.6% in the ions' part of ε33, 1.2% in e33 and 0.3% in C33.", "In 12 nitride alloys, the standard deviation between two or three quasi-random arrangements was 0 to 8% in e33, 1 to 12% in d33f and 0 to 5% in ε33."], "phases": {"wurtzite": {"static_permittivity_33": {"r²SCAN+rVV10": 15.76, "r²SCAN": 15.95, "PBEsol": 16.65, "LDA": 16.09}, "static_permittivity_11": {"r²SCAN+rVV10": 12.2, "r²SCAN": 12.3, "PBEsol": 12.77, "LDA": 12.42}, "optical_permittivity_33": {"r²SCAN+rVV10": 6.3, "r²SCAN": 6.27, "PBEsol": 6.93, "LDA": 6.79}, "optical_permittivity_11": {"r²SCAN+rVV10": 6.31, "r²SCAN": 6.28, "PBEsol": 6.89, "LDA": 6.79}, "e33_C_per_m2": {"r²SCAN+rVV10": 1.78, "r²SCAN": 1.72, "PBEsol": 1.84, "LDA": 1.91}, "e31_C_per_m2": {"r²SCAN+rVV10": -0.63, "r²SCAN": -0.58, "PBEsol": -0.6, "LDA": -0.65}, "e15_C_per_m2": {"r²SCAN+rVV10": -0.31, "r²SCAN": -0.28, "PBEsol": -0.28, "LDA": -0.31}, "d33f_pm_per_V": {"r²SCAN+rVV10": 8.23, "r²SCAN": 8.04, "PBEsol": 9.14, "LDA": 8.85}, "e31f_C_per_m2": {"r²SCAN+rVV10": -1.54, "r²SCAN": -1.45, "PBEsol": -1.58, "LDA": -1.67}, "thickness_coupling_kt2_percent": {"r²SCAN+rVV10": 9.5, "r²SCAN": 8.9, "PBEsol": 10.3, "LDA": 10.6}, "C33_GPa": {"r²SCAN+rVV10": 216, "r²SCAN": 214, "PBEsol": 202, "LDA": 215}, "C11_GPa": {"r²SCAN+rVV10": 220, "r²SCAN": 218, "PBEsol": 212, "LDA": 225}, "C12_GPa": {"r²SCAN+rVV10": 118, "r²SCAN": 113, "PBEsol": 113, "LDA": 122}, "C13_GPa": {"r²SCAN+rVV10": 111, "r²SCAN": 108, "PBEsol": 107, "LDA": 116}, "C44_GPa": {"r²SCAN+rVV10": 62, "r²SCAN": 62, "PBEsol": 60, "LDA": 62}, "sound_speed_along_c_km_per_s": {"r²SCAN+rVV10": 5.88, "r²SCAN": 5.85, "PBEsol": 5.7, "LDA": 5.82}, "gap_eV": {"r²SCAN+rVV10": 2.05, "r²SCAN": 2.05, "PBEsol": 1.64, "LDA": 1.79, "HSE06": 2.84}, "lattice_constants_A": {"r²SCAN+rVV10": [3.438, 5.299], "r²SCAN": [3.447, 5.316], "PBEsol": [3.439, 5.29], "LDA": [3.407, 5.241]}, "what_explains_them_in_r²SCAN+rVV10": {"c_over_a": 1.541, "mean_u": 0.392, "least_and_most_buckling_of_a_column_A": [0.28, 0.73], "volume_per_cation_site_A3": 27.13, "density_g_per_cm3": 6.911, "by_element": {"Ga": {"coordination": 3.9, "bond_A": 1.982, "bader_charge_e": 1.61, "born_charge_11_33_e": [2.75, 2.8], "shift_against_N_pm_per_MV_per_cm": 0.35, "shift_against_N_pm_per_percent_of_strain": 0.87}, "Gd": {"coordination": 4.1, "bond_A": 2.271, "bader_charge_e": 1.88, "born_charge_11_33_e": [3.19, 3.5], "shift_against_N_pm_per_MV_per_cm": 0.63, "shift_against_N_pm_per_percent_of_strain": 2.41}, "N": {"coordination": 3.5, "bond_A": 2.03, "bader_charge_e": -1.7, "born_charge_11_33_e": [-2.89, -3.03]}}, "mean_stress_in_the_plane_GPa": 2.2, "effective_polar_frequency_11_33_per_cm": [462, 382], "ions'_part_of_the_permittivity_33": {"linear": 9.46, "between fields of ±1 MV/cm": 9.47}, "with_the_ions_clamped": {"e33_C_per_m2": -0.82, "C33_GPa": 328}, "ions'_part_of_e33_C_per_m2": {"linear": 2.59, "between strains of ±0.5%": 2.59}}}}, "changes": {"from": "GaN with Gd on 33.3% of the cation sites, as a (0001) film at 0% biaxial strain", "the wurtzite phase's static permittivity along c": {"r²SCAN+rVV10": 0.76, "r²SCAN": 0.8, "PBEsol": 0.86, "LDA": 0.79, "methods_agree_on_the_sign": "yes"}, "the wurtzite phase's e33, in C/m²": {"r²SCAN+rVV10": 0.19, "r²SCAN": 0.2, "PBEsol": 0.22, "LDA": 0.22, "methods_agree_on_the_sign": "yes"}, "the wurtzite phase's d33 with its plane clamped, in pm/V": {"r²SCAN+rVV10": 1.15, "r²SCAN": 1.21, "PBEsol": 1.42, "LDA": 1.29, "methods_agree_on_the_sign": "yes"}, "the wurtzite phase's thickness coupling kt², in %": {"r²SCAN+rVV10": 1.7, "r²SCAN": 1.7, "PBEsol": 2.1, "LDA": 2.0, "methods_agree_on_the_sign": "yes"}, "the wurtzite phase's C33, in GPa": {"r²SCAN+rVV10": -8, "r²SCAN": -8, "PBEsol": -8, "LDA": -9, "methods_agree_on_the_sign": "yes"}}, "r²SCAN+rVV10_structure_of_the_wurtzite_phase": {"cell_A": [[10.315, 0.0, 0.0], [0.0, 11.91, 0.0], [0.0, 0.0, 10.599]], "fractional_positions": {"Ga": "0.9988 0.0172 0.9973; 0.1680 0.2404 0.9998; 0.9972 0.1564 0.2494; 0.9915 0.0122 0.5040; 0.1434 0.2578 0.5020; 0.9914 0.1726 0.7514; 0.1613 0.4122 0.7527; 0.9898 0.6731 0.2635; 0.1519 0.9285 0.2618; 0.9858 0.4940 0.5149; 0.9914 0.6721 0.7438; 0.1561 0.9223 0.7518; 0.3325 0.1688 0.2671; 0.5105 0.4035 0.2642; 0.5177 0.2473 0.4975; 0.3390 0.4947 0.0120; 0.5025 0.7439 0.9959; 0.5209 0.9204 0.2612; 0.5192 0.7495 0.5074; 0.5094 0.9077 0.7440; 0.8310 0.2447 0.9945; 0.6750 0.1570 0.2637; 0.6804 0.9948 0.5047; 0.8323 0.2480 0.5070; 0.6772 0.1618 0.7427; 0.8289 0.4116 0.7484; 0.6526 0.4970 0.9969; 0.8425 0.9217 0.2621; 0.6827 0.5018 0.5088; 0.8284 0.7504 0.5107; 0.6754 0.6685 0.7476; 0.8430 0.9261 0.7435", "Gd": "0.1554 0.4061 0.2309; 0.9903 0.4934 0.9708; 0.1459 0.7606 0.0097; 0.1516 0.7572 0.4903; 0.3350 0.9955 0.0110; 0.5050 0.2575 0.0116; 0.3439 0.0001 0.4788; 0.3246 0.1628 0.7312; 0.5108 0.4157 0.7363; 0.3449 0.6751 0.2371; 0.3305 0.4897 0.4819; 0.3348 0.6711 0.7543; 0.6715 0.0010 0.9957; 0.8299 0.4079 0.2505; 0.8216 0.7602 0.9868; 0.6764 0.6677 0.2508", "N": "0.9975 0.0020 0.1881; 0.1660 0.2182 0.1864; 0.9897 0.1696 0.4381; 0.1305 0.4119 0.4424; 0.0000 0.0122 0.6887; 0.1361 0.2605 0.6867; 0.9993 0.1774 0.9387; 0.1861 0.4032 0.9539; 0.9885 0.5270 0.1818; 0.1505 0.7639 0.2325; 0.9703 0.6513 0.4497; 0.1422 0.9403 0.4407; 0.9960 0.4994 0.7089; 0.1466 0.7612 0.7094; 0.9886 0.6697 0.9227; 0.1479 0.9376 0.9352; 0.3416 0.0007 0.2355; 0.5057 0.2389 0.2267; 0.3276 0.1964 0.4553; 0.5320 0.4085 0.4526; 0.3341 0.9733 0.6976; 0.5217 0.2329 0.6812; 0.3265 0.1708 0.9429; 0.4917 0.4323 0.9443; 0.3517 0.4811 0.2118; 0.5168 0.7772 0.1764; 0.3536 0.6800 0.4575; 0.5361 0.9036 0.4428; 0.3123 0.4898 0.6930; 0.5261 0.7521 0.6886; 0.3340 0.6593 0.9820; 0.5033 0.8929 0.9250; 0.6777 0.0011 0.2118; 0.8343 0.2255 0.1817; 0.6765 0.1594 0.4483; 0.8318 0.4101 0.4643; 0.6742 0.9982 0.6929; 0.8327 0.2493 0.6914; 0.6789 0.1739 0.9248; 0.8004 0.4022 0.9365; 0.6481 0.4867 0.1817; 0.8528 0.7690 0.1989; 0.6741 0.6631 0.4606; 0.8409 0.9163 0.4504; 0.6935 0.5135 0.6901; 0.8338 0.7588 0.6983; 0.6472 0.6520 0.9348; 0.8560 0.9371 0.9245"}}, "run_times": ["one phase's search with PET-MAD, and its r²SCAN+rVV10 relaxations in our DFT code, 2 runs (96 atoms): 214 to 396 s each on 4 vCPUs (AMD EPYC).", "one phase's r²SCAN+rVV10 relaxations in our DFT code as a clamped film, with starts and steps from PET-MAD (96 atoms): 126 s on 8 vCPUs (Intel Xeon).", "r²SCAN+rVV10 relaxations and responses to fields and strains, for 1 phase, in our DFT code (96 atoms): 17,347 s on 16 vCPUs (Intel Xeon).", "the phases relaxed again in r²SCAN, in our DFT code, with steps from PET-MAD (96 atoms): 125 s on 8 vCPUs (Intel Xeon).", "r²SCAN relaxations and responses to fields and strains, for 1 phase, in our DFT code (96 atoms): 14,739 s on 16 vCPUs (Intel Xeon).", "the phases relaxed again in PBEsol, in our DFT code, with steps from PET-MAD (96 atoms): 234 s on 8 vCPUs (Intel Xeon).", "PBEsol relaxations and responses to fields and strains, for 1 phase, in our DFT code (96 atoms): 10,640 s on 16 vCPUs (Intel Xeon).", "the phases relaxed again in LDA, in our DFT code, with steps from PET-MAD (96 atoms): 216 s on 8 vCPUs (Intel Xeon).", "LDA relaxations and responses to fields and strains, for 1 phase, in our DFT code (96 atoms): 2,956 s on 16 vCPUs (AMD EPYC).", "HSE06 single points in our DFT code, with a search for lower electronic states (96 atoms): 13 s on one H100."]}